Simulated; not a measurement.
{"formula": "Sc2Zr", "space_group": "Cmcm", "property": "relaxed structure and formation energy", "method": {"name": "r²SCAN", "program": "dft", "known_error": "On alloys and other crystals with few anions or none in our tests, it missed measured formation enthalpies by 0.05 eV per atom and volumes by 1.5% on average. Its competing phases and elements may have used any of our builds. Put on one zero, their energies agreed within 0.13 meV per atom in nine of ten, but about one magnetic run in fifty ended in another state."}, "notes": ["A learned potential took the relaxation's first steps, and DFT finished it. No distortion of lower symmetry was looked for, except any that an order of spins or orbitals brings, so the crystal may be unstable against one.", "The hull is built from a list of measured and predicted phases of these elements, in the same method. Most of those were relaxed by a learned potential and then loosely by DFT, which in a few left the potential's cell as it was.", "In our tests the cohesive energies of 22 transition metals missed by 0.4 eV per atom on average, and a compound carries its elements' errors in proportion.", "The states at the Fermi level are averaged over about 0.1 eV.", "The formation energy is relative to hcp Sc (ferromagnetic in r²SCAN, unlike the real metal; the moments lower that metal by about 40 meV per Sc atom) and ω-Zr (lower in r²SCAN than its usual form)."], "caution": "Some of these results are doubtful; see the notes after them.", "structure": {"cell": {"a": 9.962, "b": 5.697, "c": 5.111}, "sites": [["Sc", "8g", 0.1636, 0.1695, 0.25], ["Zr", "4c", 0, 0.6609, 0.25]], "relaxed_in": "r²SCAN", "before_relaxation": {"source": "a calculated one from the Alexandria database", "space_group": "Cmcm", "cell": {"a": 9.909, "b": 5.673, "c": 5.09}, "sites": [["Sc", "8g", 0.1638, 0.1686, 0.25], ["Zr", "4c", 0, 0.6593, 0.25]]}}, "values": {"formation_energy_eV_per_atom": 0.016, "energy_above_hull_meV_per_atom": 23, "cohesive_energy_eV_per_atom": 4.57, "band_gap_eV": 0.0, "states_at_fermi_level_per_eV_per_atom": 1.24, "unenhanced_sommerfeld_coefficient_mJ_per_K2_per_mol_of_atoms": 2.93, "density_g_per_cm3": 4.15, "volume_Å3_per_atom": 24.17, "magnetic_order": "ferromagnetic", "kind_of_order_is_decided_in_this_method": false, "net_moment_μB_per_formula_unit": 0.6, "dimensions_of_bonding": 3, "is_polar": false, "nearest_neighbours_Å": {"Zr–Zr": 3.15, "Sc–Zr": 3.18}, "neighbours": {"Sc": "5 Zr at 3.18 to 3.35 Å and 7 Sc at 3.20 to 3.33 Å [anticuboctahedron]", "Zr": "2 Zr at 3.15 Å and 10 Sc at 3.18 to 3.35 Å [anticuboctahedron]"}, "lowest_mixture_of_other_formulas": [{"formula": "Sc", "share_of_atoms": 0.625}, {"formula": "ScZr8", "space_group": "P6/mmm", "share_of_atoms": 0.375, "formation_energy_eV_per_atom": -0.02, "structure_is_by_analogy": true}], "energy_above_that_mixture_meV_per_atom": 23}, "notes_on_the_results": {"notes": ["Another state ties with parallel spins, which are shown by convention.", "Another structure of this formula, one from the Materials Project in space group C2/m, lies 18 meV per atom below the crystal. That structure has a formation energy of −0.002 eV per atom and 24.2 Å³ per atom, and is listed with 6 atoms in its primitive cell. On its own mesh of k-points, that structure's gap is zero in r²SCAN.", "The magnetic order is undecided, since the lowest states are too close to rank with confidence. DFT often gives a metal weak moments that the real one lacks, so this one's may not be real."]}, "run_times": {"relaxation_and_ground_state": ["The learned potential PET-MAD, first guess at the structure, which DFT may not use (6 atoms): 10 s on 4 vCPUs (AMD EPYC).", "r²SCAN single point, 8 runs: from 7 s (6 atoms, 216 k-points, light settings) to 40 s (6 atoms, 216 k-points, spin-polarised, light settings) on 4 vCPUs (AMD EPYC), summing to 2.8 min.", "r²SCAN single point, 7 runs (spin-polarised): from 12 s (6 atoms, 640 k-points) to 42 s (12 atoms, 126 k-points, light settings) on 16 vCPUs (AMD EPYC), summing to 2.8 min.", "r²SCAN relaxation (6 atoms, 256 k-points, spin-polarised, 5 steps): 13 s on 16 vCPUs (AMD EPYC).", "r²SCAN single point with band energies (6 atoms, 640 k-points, bands at 274 k-points, spin-polarised): 19 s on 16 vCPUs (AMD EPYC).", "Together these used 66 vCPU-minutes."]}}